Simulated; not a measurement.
{"fragment": "SiCl3OCH(CH2N(CH3)2)(CH3)", "formula": "SiC5H12NOCl3", "face": "NiSi(111)", "about": "Part of a network of reactions for the thermal atomic layer deposition of NiSi on itself. The slab was cut from the crystal at rev-vdW-DF2's lattice (a = 5.156, b = 3.364, c = 5.600 Å), and is 8.2 Å thick, with its lowest 57% of atoms held and Ni and Si outermost. In rev-vdW-DF2 it had the lowest surface energy, by only 1 to 3%, of 39 endings of 9 low-index faces that aren't polar, each in its smallest cell, at chemical potentials midway between those of the film's equilibria with its two neighbouring solids. In rev-vdW-DF2's tests of this slab with Cl, CO and an adatom, a finer k-mesh than the energies' moved an energy of adsorption by up to 0.01 eV (0.8%), a wider cell (where the site was the same) by 0.009 eV (0.7%), and more held layers by 0.03 eV (2.3%), where the percentages are of those energies' mean size.", "method": "Plane-wave PAW DFT. rev-vdW-DF2 made the structures and vibrations, from starts that learned potentials proposed, and r²SCAN+rVV10, optB88-vdW and RPBE are single points on those structures. optB88-vdW is close kin to rev-vdW-DF2, so their agreement shows little, and RPBE has no dispersion, so it binds large fragments too weakly. A star marks what is adsorbed. Each fragment is alone in its cell on a clean face, where a film that grows is crowded and rough. Energies are electronic, with no zero-point energy unless they say so. The slab is Ni56Si64, with its lowest 68 atoms held, in a cell of 1.54 nm² by 27.5 Å, with a dipole correction. Its k-mesh is 2×2 shifted for structures and 3×3 shifted for energies, which are extrapolated from a Gaussian smearing of 0.2 eV. Each energy had a search for lower electronic states. rev-vdW-DF2's also tested for a magnet, and the other methods have spin only where it found one. Free molecules and solids were relaxed in rev-vdW-DF2 too, in cells and meshes of their own, and each method has one cutoff for them and the slab. Atoms count as bonded within 1.22 times the sum of their covalent radii plus 0.1 Å, and hollows of different stacking aren't told apart. Wavenumbers are with the slab held still, so by the reduced mass the stretch of a bond to one of its atoms is too low, by up to about half where that atom is much the lighter.", "search": "The learned potential PET-MAD relaxed 112 starts, which were made by bringing the free molecule down onto the face, so a form that lies behind a barrier isn't among them. It then tried 96 changes to the lowest. Another learned potential relaxed 144 more starts. DFT relaxed 4 of the proposed structures.", "known_errors": ["Against 9 binding energies of H, O and small molecules on Ru, Rh and Ir, derived from measurements, the mean absolute error was 0.33 eV (29% of the mean size) in rev-vdW-DF2, 0.49 (43%) in r²SCAN+rVV10, 0.33 (29%) in optB88-vdW and 0.29 (25%) in RPBE. In rev-vdW-DF2, all of them were too strong. RPBE's error is mostly that of NH₃ and two alkanes, which it binds too weakly or not at all. In rev-vdW-DF2, 7 differences between them of over 0.2 eV (0.61 on average) were 25% off, and 100% had the right sign. So rev-vdW-DF2 missed our pass mark (0.2 eV and 25%, with differences under 50% off and 85% right in sign). Trends between faces are barely tested. No measured case had a halogen, a precursor or a large ligand, or was on Mo or a compound.", "A random 75 early fragments were searched again, about three times as hard and from another seed. In rev-vdW-DF2 that found a state over 0.1 eV lower (3% of a mean formation energy) in 6 of them, by at most 0.8 eV. The larger ones among them had had about 50 to 65 starts on PET-MAD, where later ones have 112."], "first_starts_that_became_something_else_on_PET-MAD": {"cyclo[CH(CH3)CH2N(CH3)2SiCl3O]*": 13, "cyclo[CH(CH3)CH2N(CH3)2SiCl2O]* + Cl*": 1}, "adsorption_energy_eV": {"reaction": "SiCl3OCH(CH2N(CH3)2)(CH3)(g) → SiCl3OCH(CH2N(CH3)2)(CH3)*", "rev-vdW-DF2": -1.49, "r²SCAN+rVV10": -1.71, "optB88-vdW": -1.61, "RPBE": 0.13, "range": "1.84 eV, 149% of their mean size (0.22 eV without RPBE)", "signs": "differ, but only by RPBE's"}, "formation_energy_eV": {"reaction": "5 CH4(g) + NH3(g) + H2O(g) + SiH4(g) + 3 HCl(g) → SiCl3OCH(CH2N(CH3)2)(CH3)* + 10 H2(g)", "rev-vdW-DF2": -0.32, "r²SCAN+rVV10": -0.17, "optB88-vdW": -0.64, "RPBE": 3.13, "range": "3.77 eV, 354% of their mean size (0.47 eV without RPBE)", "signs": "differ, but only by RPBE's"}, "desorption": {"about": "Whole, by detailed balance with an ideal gas, assuming that every collision sticks with no barrier, on 15 sites a nm². It may react sooner. The adsorbate's atoms vibrate harmonically on a rigid slab, with imaginary modes and those under 50 cm⁻¹ raised to that, which understates the entropy of what is loosely bound.", "°C": [200, 300, 400], "rev-vdW-DF2_zero_point_change_on_adsorbing_eV": 0.06, "free_energy_of_adsorption_at_10_Pa_eV": {"rev-vdW-DF2": [0.05, 0.36, 0.66], "r²SCAN+rVV10": [-0.17, 0.14, 0.44], "optB88-vdW": [-0.07, 0.23, 0.53]}, "log10_rate_constant_per_s": {"rev-vdW-DF2": [4.3, 6.8, 8.6], "r²SCAN+rVV10": [2.0, 4.9, 7.0], "optB88-vdW": [2.9, 5.7, 7.6], "range": [2.3, 1.9, 1.6]}, "unbound_at_this_structure_or_too_weakly_bound_for_a_rate_in": ["RPBE"]}, "in_rev-vdW-DF2": {"bonded": "N to 1 Si", "bonds_to_the_slab_Å": {"N10–Si(s)": [2.09]}, "own_bonds_Å": {"C1–C5": 1.52, "C5–C7": 1.52, "C7–N10": 1.51, "N10–C11": 1.49, "N10–C15": 1.49, "C5–O19": 1.45, "O19–Si20": 1.62, "Si20–Cl21": 2.04, "Si20–Cl22": 2.05, "Si20–Cl23": 2.04}, "bader_charge_e": -0.05, "bader_charges_e": {"C1": 0.02, "C5": 0.45, "C7": 0.27, "N10": -1.1, "C11": 0.26, "C15": 0.27, "O19": -1.35, "Si20": 2.97, "Cl21": -0.73, "Cl22": -0.74, "Cl23": -0.74}, "work_function_eV": {"clean": 4.92, "with_it": 4.18}, "largest_move_of_a_slab_atom_Å": 0.09, "wavenumbers_cm-1": "11 26 28 44 61 79 92 104 125 157 158 184 200 216 238 244 254 287 309 318 338 354 405 445 464 506 519 569 600 721 798 878 910 949 986 1010 1049 1075 1081 1108 1144 1168 1209 1271 1273 1322 1354 1366 1386 1402 1417 1424 1428 1432 1441 1442 1453 2785 2928 2934 2938 2941 2984 3004 3015 3016 3036 3039 3049", "poses_and_their_eV_above_it_on_the_structures_mesh": [["N to 1 Si", 0.0], ["N to 1 Si", 0.1]], "structure_Å": "C1 0.00 0.00 3.11; H2 -0.67 -0.86 3.21; H3 0.61 0.08 4.02; H4 0.66 -0.18 2.25; C5 -0.80 1.27 2.88; H6 -1.37 1.19 1.93; C7 0.14 2.47 2.83; H8 0.38 2.76 3.86; H9 1.08 2.17 2.33; N10 -0.33 3.71 2.11; C11 0.62 4.80 2.48; H12 0.35 5.71 1.93; H13 0.55 4.98 3.56; H14 1.64 4.50 2.21; C15 -1.68 4.12 2.58; H16 -1.69 4.16 3.68; H17 -2.43 3.40 2.23; H18 -1.91 5.11 2.16; O19 -1.74 1.47 3.97; Si20 -3.24 0.90 4.17; Cl21 -3.55 0.78 6.17; Cl22 -4.65 2.16 3.37; Cl23 -3.50 -0.94 3.30; Si(s) -0.26 3.39 0.04"}, "run_times": ["a search for a fragment's poses with the learned potential PET-MAD (143 atoms): 1,215 s on 16 vCPUs (AMD EPYC).", "relaxations with a learned potential, and not DFT (143 atoms): 32 s on one shared H100.", "rev-vdW-DF2 relaxation of a slab, 5 runs (120 to 143 atoms): 55 to 709 s each on 16 vCPUs (AMD EPYC, Intel Xeon).", "rev-vdW-DF2 single point on a slab, with a search for lower electronic states, 3 runs (120 to 143 atoms): 36 to 2,893 s each on 16 vCPUs (AMD EPYC, Intel Xeon).", "r²SCAN+rVV10 single point on a slab, with a search for lower electronic states, 2 runs (120 to 143 atoms): 214 to 353 s each on 16 vCPUs (AMD EPYC).", "optB88-vdW single point on a slab, with a search for lower electronic states, 2 runs (120 to 143 atoms): 69 to 92 s each on 16 vCPUs (AMD EPYC).", "RPBE single point on a slab, with a search for lower electronic states, 2 runs (120 to 143 atoms): 54 to 94 s each on 16 vCPUs (AMD EPYC, Intel Xeon).", "rev-vdW-DF2 force constants of an adsorbate by finite differences in the DFT code, 4 runs (143 atoms): 1,085 to 1,475 s each on 16 vCPUs (AMD EPYC, Intel Xeon)."]}